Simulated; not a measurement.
{"formula": "MgTi2O4", "space_group": "I4_1/a", "property": "surface energy and band edges", "of": {"face": "(1 0 1)", "terminations": ["half a plane of Ti, with Mg at 0.62 Å beneath it as cut", "half a plane of Ti, with Mg at 0.62 Å beneath it as cut"]}, "method": {"name": "r²SCAN+U (U = 1.4 eV on Ti) on a slab", "program": "dft"}, "notes": ["The cut leaves half of one plane on each side, and a face that ends in a whole plane can have very different values.", "The cut breaks 9.4 Ti–O (1.99 to 2.11 Å) and 6.3 Mg–O (1.99 Å) bonds per nm², for the two new faces together.", "The slab's two sides end in the same planes, but their atoms may lie differently, so its energy and stress are their means, and any pair of numbers has one for each.", "The slab is bare and stoichiometric. A learned potential (PET-OMat) chose its cut and starting positions, from which r²SCAN+U relaxed it, with its middle held.", "The remaining notes are on the crystal's structure and ground state.", "r²SCAN+U can choose the wrong magnetic order, or give one to a crystal that really has none.", "A U can give moments to a compound with one d electron that really has none, as it does the metal SrVO₃, and VO₂, whose ions really pair.", "With a U, an order of the d orbitals can distort a crystal far more than it really does."], "caution": "Some of these results are doubtful; see the notes after them.", "values": {"mean_surface_energy_J_per_m2": null, "ionisation_energy_eV": null, "electron_affinity_eV": null}, "structure": {"origin_choice": 2, "cell": {"a": 6.038, "c": 8.625}, "sites": [["Mg", "4a", 0, 0.25, 0.125], ["Ti", "8d", 0, 0, 0.5], ["O", "16f", 0.0116, 0.0211, 0.7442]], "relaxed_in": "r²SCAN+U (U = 1.4 eV on Ti)", "starting_structure": "a calculated one from the Materials Project", "slab": {"atoms": 140, "thickness_A": 24.7, "surface_cell": {"a": 6.04, "b": 10.53, "gamma": 90.0}}}, "ground_state": {"method": "r²SCAN+U", "program": "dft", "energy_above_hull_meV_per_atom": 0, "magnetic_order": "antiferromagnetic"}, "notes_on_the_results": {"notes": ["The slab, or the cell that it's set against, may not have kept the crystal's state of spins and orbitals. So its figures are unreliable, and none is given as a value.", "In the slab's middle, the orbitals that have a U started from the crystal's own filling. Near its faces they went on from a thinner slab's, which had started from that too. The free atoms were slightly shaken. Some or all of the outer Ti ions ended in another filling than the crystal's. The outer ions' other fillings weren't searched, and one may lie lower.", "The remaining notes are on the crystal's structure and ground state.", "The crystal's relaxation began in space group Fd-3m with 14 atoms in the primitive cell, and didn't keep that symmetry."], "on_the_method": {"known_error": "None applies, since it gives no value."}}, "run_times": {"this_property": ["The learned potential PET-OMat, first guess at the structure, which DFT may not use (28 atoms): 9 s on 4 vCPUs (Intel Xeon).", "The learned potential PET-OMat, screening and relaxations of candidate slabs, 4 runs: from 88 s (at most 96 atoms, 1 face) to 8.2 min (at most 200 atoms, 8 faces) on 16 vCPUs, summing to 15 min.", "r²SCAN+U single point, with its SCF unconverged, 3 runs (140 atoms, spin-polarised, cell with vacuum): from 53 min (15 k-points) to 3.0 h (16 k-points) on 32 vCPUs, summing to 5.3 h.", "r²SCAN+U single point, out of memory, 3 runs (140 atoms, spin-polarised, cell with vacuum): from 16 s (15 k-points) to 12 min (54 k-points) on 32 vCPUs, summing to 13 min.", "r²SCAN+U relaxation in a fixed cell, 4 runs (spin-polarised): from 8.9 min (28 atoms, 128 k-points, 6 steps) to 1.7 h (84 atoms, 9 k-points, cell with vacuum, 14 steps) on 16 vCPUs (AMD EPYC), summing to 2.3 h.", "r²SCAN+U relaxation in a fixed cell, 4 runs (spin-polarised, cell with vacuum): from 1.7 h (140 atoms, 9 k-points, 8 steps) to 5.0 h (84 atoms, 12 k-points, 15 steps) on 32 vCPUs (AMD EPYC), summing to 12 h.", "r²SCAN+U single point, 10 runs (spin-polarised): from 38 s (28 atoms, 100 k-points) to 54 min (84 atoms, 16 k-points, cell with vacuum) on 16 vCPUs, summing to 2.0 h.", "r²SCAN+U single point, 4 runs (spin-polarised, cell with vacuum): from 41 min (140 atoms, 16 k-points) to 1.9 h (140 atoms, 15 k-points) on 32 vCPUs, summing to 5.1 h.", "r²SCAN+U single point with band energies, 2 runs (140 atoms, spin-polarised, cell with vacuum): 69 min (16 k-points, bands at 20 k-points) and 2.0 h (15 k-points, bands at 17 k-points) on 32 vCPUs.", "r²SCAN+U single point with band energies (28 atoms, 32 k-points, bands at 1 k-point, spin-polarised): 59 s on 4 vCPUs (AMD EPYC).", "r²SCAN+U single point with band energies (28 atoms, 64 k-points, bands at 1 k-point, spin-polarised): 24 s on 16 vCPUs (AMD EPYC).", "HSE06 single point with band energies (28 atoms, 32 k-points, bands at 3 k-points, spin-polarised): 13 min on 16 vCPUs (AMD EPYC).", "HSE06 single point, with its SCF unconverged, 4 runs (84 atoms, spin-polarised, cell with vacuum): from 11 min (6 k-points) to 23 min (4 k-points) on 32 vCPUs (AMD EPYC), summing to 68 min.", "r²SCAN+U relaxation in a fixed cell, with its SCF unconverged, 2 runs (spin-polarised, cell with vacuum): 13 min (56 atoms, 16 k-points) and 26 min (84 atoms, 12 k-points) on 16 vCPUs (AMD EPYC).", "Together these used 943 vCPU-hours.", "These runs were for 6 cuts of its faces together."]}}